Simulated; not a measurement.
{"formula": "Rh7In3", "space_group": "C2/m", "property": "relaxed structure and formation energy", "method": {"name": "r²SCAN", "program": "dft", "known_error": "On alloys and other crystals with few anions or none in our tests, it missed measured formation enthalpies by 0.05 eV per atom and volumes by 1.5% on average. Its competing phases and elements may have used any of our builds. Put on one zero, their energies agreed within 0.13 meV per atom in nine of ten, but about one magnetic run in fifty ended in another state."}, "notes": ["A learned potential took the relaxation's first steps, and DFT finished it. No distortion of lower symmetry was looked for, except any that an order of spins or orbitals brings, so the crystal may be unstable against one.", "The hull is built from a list of measured and predicted phases of these elements, in the same method. Most of those were relaxed by a learned potential and then loosely by DFT, which in a few left the potential's cell as it was.", "In our tests the cohesive energies of 22 transition metals missed by 0.4 eV per atom on average, and a compound carries its elements' errors in proportion.", "The states at the Fermi level are averaged over about 0.1 eV.", "A label such as Rh1 counts that element's sites, in the structure's order.", "The formation energy is relative to fcc Rh and tetragonal In.", "Our list of phases has no other structure of this formula, so none was compared."], "values": {"formation_energy_eV_per_atom": -0.217, "energy_above_hull_meV_per_atom": 92, "cohesive_energy_eV_per_atom": 4.75, "band_gap_eV": 0.0, "states_at_fermi_level_per_eV_per_atom": 0.98, "unenhanced_sommerfeld_coefficient_mJ_per_K2_per_mol_of_atoms": 2.32, "density_g_per_cm3": 11.46, "volume_Å3_per_atom": 15.42, "magnetic_order": "none", "dimensions_of_bonding": 3, "is_polar": false, "nearest_neighbours_Å": {"Rh–In": 2.66, "Rh–Rh": 2.71}, "neighbours": {"Rh1": "4 In (2 at 2.66 and 2 at 2.77 Å) and 8 Rh (4 at 2.78 and 4 at 2.85 Å) [cuboctahedron]", "Rh2": "5 In at 2.71 to 2.84 Å and 7 Rh at 2.75 to 2.87 Å [cuboctahedron]", "Rh3": "7 Rh at 2.71 to 2.87 Å and 5 In (4 at 2.77 and 1 at 2.85 Å) [cuboctahedron]", "Rh4": "8 Rh at 2.71 to 2.83 Å and 4 In at 2.81 Å [cuboctahedron]", "In1": "12 Rh (6 at 2.77, 2 at 2.79 and 4 at 2.81 Å) [cuboctahedron]", "In2": "10 Rh at 2.66 to 2.85 Å and 2 In at 3.04 Å [cuboctahedron]"}, "lowest_mixture_of_other_formulas": [{"formula": "RhIn", "space_group": "Pm-3m", "share_of_atoms": 0.6, "formation_energy_eV_per_atom": -0.515, "structure_is_from": "the Materials Project"}, {"formula": "Rh", "share_of_atoms": 0.4}], "energy_above_that_mixture_meV_per_atom": 92}, "structure": {"cell": {"a": 14.208, "b": 4.048, "c": 5.547, "beta": 104.85}, "sites": [["Rh", "2a", 0, 0, 0], ["Rh", "4i", 0.2026, 0, 0.6061], ["Rh", "4i", 0.4004, 0, 0.1997], ["Rh", "4i", 0.4023, 0, 0.6908], ["In", "2c", 0, 0, 0.5], ["In", "4i", 0.1937, 0, 0.1119]], "relaxed_in": "r²SCAN", "before_relaxation": {"source": "a calculated one from the Open Quantum Materials Database", "space_group": "C2/m", "cell": {"a": 14.346, "b": 4.091, "c": 5.592, "beta": 104.99}, "sites": [["Rh", "2a", 0, 0, 0], ["Rh", "4i", 0.2027, 0, 0.6071], ["Rh", "4i", 0.4006, 0, 0.1985], ["Rh", "4i", 0.4027, 0, 0.6901], ["In", "2c", 0, 0, 0.5], ["In", "4i", 0.1938, 0, 0.113]]}}, "notes_on_the_results": {"notes": ["No lower state came from starting with parallel or opposed spins."]}, "run_times": {"relaxation_and_ground_state": ["The learned potential PET-MAD, first guess at the structure, which DFT may not use (10 atoms): 13 s on 4 vCPUs (AMD EPYC).", "r²SCAN single point, 2 runs (10 atoms): 9 s (200 k-points, light settings) and 16 s (72 k-points, spin-polarised) on 4 vCPUs (Intel Xeon).", "r²SCAN single point, 19 runs (10 atoms): from 6 s to 27 s (both of those: 200 k-points, spin-polarised, light settings) on 16 vCPUs (Intel Xeon), summing to 3.6 min.", "r²SCAN relaxation (10 atoms, 240 k-points, 5 steps): 14 s on 16 vCPUs (Intel Xeon).", "r²SCAN single point with band energies (10 atoms, 315 k-points, bands at 404 k-points): 14 s on 16 vCPUs (Intel Xeon).", "Together these used 68 vCPU-minutes."]}}